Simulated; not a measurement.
{"material": "amorphous Ni₄₈B₂₉P₂₃", "nominal_atomic_percent": {"B": 29.0, "Ni": 48.0, "P": 23.0}, "how_its_cells_were_made": "The learned potential PET-MAD-S 1.6 cooled 6 melts of about 100 atoms (starting temperature 1900 to 2100 K) at 54 to 58 K/ps, with its pressure corrected to DFT's, to 45% of their starting temperature, and then to 300 K in a few ps. VASP, in r²SCAN at one k-point, without spin, then relaxed each glass's atoms and volume at 0 K. So fast a quench leaves more disorder than a real glass has, and the composition may really crystallise or unmix.", "cell": "Number 3 of 6. One cell's values scatter about the glass's.", "atoms_in_the_cell": {"B": 29, "Ni": 48, "P": 23}, "structure": {"method": "A learned potential's quench, relaxed in r²SCAN by VASP.", "cubic_cell_side_angstrom": 10.169, "positions_angstrom": {"B": [[4.39, 9.19, 3.75], [9.28, 6.63, 0.84], [0.08, 4.18, 8.31], [5.15, 4.6, 0.6], [4.4, 4.23, 7.65], [0.29, 5.77, 1.87], [0.81, 4.19, 6.79], [4.17, 1.34, 5.7], [0.72, 5.84, 6.01], [3.16, 6.19, 2.22], [5.61, 0.53, 6.04], [4.06, 3.58, 3.46], [2.76, 6.61, 3.75], [4.08, 3.84, 9.5], [7.67, 6.28, 0.45], [6.95, 4.66, 0.49], [0.55, 5.82, 7.81], [0.25, 1.07, 6.79], [3.49, 2.27, 4.51], [8.8, 0.62, 6.44], [2.3, 6.33, 5.39], [1.51, 6.75, 2.55], [4.61, 6.28, 1.18], [5.97, 6.07, 0.15], [2.5, 3.7, 4.35], [0.17, 7.69, 0.0], [2.86, 4.49, 2.62], [2.05, 4.68, 5.71], [5.26, 0.4, 4.4]], "Ni": [[3.33, 3.25, 6.34], [1.33, 10.02, 8.04], [3.64, 7.87, 5.13], [3.64, 5.96, 6.92], [2.41, 4.4, 8.36], [5.67, 2.44, 7.09], [8.98, 6.55, 8.91], [9.03, 5.1, 6.75], [0.78, 5.62, 9.88], [6.41, 0.05, 2.69], [5.56, 2.59, 4.57], [8.27, 3.93, 8.94], [6.1, 8.68, 4.8], [5.44, 6.98, 8.49], [4.27, 0.41, 7.6], [0.93, 7.42, 4.42], [5.81, 4.82, 6.2], [1.15, 2.35, 8.0], [3.82, 3.04, 1.39], [5.12, 2.06, 9.48], [8.13, 8.29, 0.99], [1.52, 7.52, 7.04], [7.48, 4.5, 4.27], [6.96, 0.35, 10.16], [9.77, 4.47, 3.29], [1.21, 3.85, 1.52], [0.09, 8.06, 2.06], [3.37, 8.51, 8.59], [4.86, 7.07, 3.05], [6.04, 3.65, 2.23], [9.11, 0.59, 8.59], [8.93, 4.63, 0.99], [2.19, 7.59, 0.72], [2.07, 1.09, 5.83], [0.19, 9.37, 5.92], [9.85, 1.2, 4.59], [7.48, 6.77, 5.77], [9.26, 2.68, 6.84], [7.36, 0.8, 4.99], [0.71, 1.16, 0.25], [4.01, 0.97, 2.84], [4.37, 10.14, 0.22], [8.73, 8.17, 4.1], [6.91, 0.15, 7.45], [1.9, 9.82, 1.99], [5.69, 7.98, 0.8], [5.92, 4.43, 8.83], [3.08, 5.19, 0.5]], "P": [[2.78, 9.31, 6.47], [0.53, 9.49, 3.73], [7.23, 2.04, 8.69], [2.2, 9.68, 10.0], [3.26, 2.29, 8.36], [5.61, 9.1, 8.84], [3.89, 8.85, 1.91], [7.39, 3.05, 5.84], [2.61, 6.51, 8.88], [8.97, 0.19, 0.95], [9.29, 6.03, 4.7], [7.25, 5.89, 7.81], [9.93, 8.56, 8.51], [0.96, 2.77, 3.65], [2.03, 1.8, 1.97], [8.05, 8.94, 6.1], [8.38, 1.15, 2.94], [6.94, 8.02, 2.8], [5.37, 7.07, 6.26], [10.12, 3.16, 9.93], [8.11, 3.31, 2.53], [5.39, 5.02, 3.92], [5.64, 1.63, 1.37]]}}, "density": {"method": "The volume that VASP's r²SCAN gave after the learned potential's quench.", "known_error": "Against 31 measured amorphous metals it was 3% high on average, and its root-mean-square error in a change was 9%.", "g_per_cm3": 6.07}, "resistivity": {"method": "Calculated by the Kubo–Greenwood formula, in r²SCAN without spin, by our plane-wave PAW DFT code, at 500 eV on a shifted 3×3×3 mesh. The formula's delta function is broadened to a half-width of 0.1 eV at 1/e of its height. The conductivity is averaged over the axes. The structure is VASP's relaxed one, with no thermal motion, so the temperature enters only by the Fermi function. Spin–orbit coupling, localisation beyond the cell, and a real sample's impurities, voids and surfaces are left out.", "known_error": "Our check covered only alloys that are at least half metal, which this isn't. One paper's six films of Ta, W or Mo, with over half Si and N, came out at 0.4 to 1.1 of their measured values.", "at_300_k_microohm_cm": 192.0, "at_other_broadenings_microohm_cm": {"0.05 eV": 191.0, "0.2 eV": 186.0, "0.4 eV": 173.0}}, "density_of_states": {"method": "Our sums over the same levels, in r²SCAN without spin, by our plane-wave PAW DFT code, each broadened by exp(−x²/s²) with s = 0.15 eV, and counting both spins.", "known_error": "It wasn't checked against measurements. A measured Sommerfeld coefficient is larger than the bare one, by the electrons' coupling to vibrations and spins.", "at_the_fermi_level_per_ev_and_atom": 0.39}, "run_times": ["r²SCAN ground state and Kubo–Greenwood sums in our DFT code (100 atoms): 115 s on 16 vCPUs (AMD EPYC)."]}